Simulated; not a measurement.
{"formula": "VRuRhAl", "space_group": "F-43m", "property": "Bader charges", "method": {"name": "r²SCAN, with Bader's analysis of the density", "program": "our DFT code", "known_error": "In our tests on over 100 crystals, our DFT code's and VASP's mean charges of an element differed by 0.01 e in the median, and by about 0.3 e at most, in perchlorates, where our DFT code's match a calculation with all the electrons."}, "notes": ["A Bader charge is not an oxidation state: in a salt it's usually smaller, and in an alloy it also counts how the atoms share the space.", "Our own script averages the atoms' charges, and gives any maximum of the density on a bond between two like atoms of a non-metal or metalloid to those atoms.", "Electrons between the atoms, as in an electride, count as an atom's unless the density has a maximum there.", "The remaining notes are on the crystal's structure and ground state.", "r²SCAN can give a metal moments that are too large, or that the real one lacks, and can choose the wrong order."], "values": {"mean_charges_e": {"V": 1.21, "Ru": -1.54, "Rh": -1.63, "Al": 1.97}, "mean_basin_volumes_Å3": {"V": 9.2, "Ru": 19.6, "Rh": 19.4, "Al": 5.3}}, "structure": {"cell": {"a": 5.982}, "sites": [["V", "4a", 0, 0, 0], ["Ru", "4c", 0.25, 0.25, 0.25], ["Rh", "4d", 0.75, 0.75, 0.75], ["Al", "4b", 0.5, 0.5, 0.5]], "relaxed_in": "r²SCAN", "starting_structure": "a calculated one from the Alexandria database"}, "ground_state": {"method": "r²SCAN", "program": "our DFT code", "energy_above_hull_meV_per_atom": 58, "magnetic_order": "ferromagnetic"}, "run_times": {"this_property": ["Our DFT code, r²SCAN single point with Bader charges (4 atoms, 16×16×16 k-mesh, spin-polarised): 44 s on 4 vCPUs (AMD EPYC)."]}}